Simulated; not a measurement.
{"formula": "NiGa2GeO6", "space_group": "C2/c", "property": "band gap and magnetic moments under pressure", "method": {"name": "r²SCAN+U (U = 2.4 eV on Ni), from cells of slightly less and more volume with the shape and atoms relaxed, at 0 K", "program": "dft", "known_error": "In our tests of r²SCAN on nine mostly stiff crystals without moments, the gap's dE/d ln V was on average 1.0 eV from the measured one and its dE/dP 7 meV per GPa, though a soft crystal's error per GPa can be many times that, and those tests say nothing of a magnet's slopes."}, "notes": ["The remaining notes are on the crystal's structure and ground state.", "In our tests on oxides of divalent Mn or Ni, the gap in r²SCAN with a U was mostly too narrow, by up to 1.8 eV.", "r²SCAN+U can choose the wrong magnetic order, or give one to a crystal that really has none."], "structure": {"cell": {"a": 9.361, "b": 8.756, "c": 5.116, "beta": 98.01}, "sites": [["Ni", "4e", 0, 0.0858, 0.25], ["Ga", "8f", 0.1879, 0.4022, 0.2951], ["Ge", "4e", 0, 0.7361, 0.25], ["O", "8f", 0.106, 0.252, 0.082], ["O", "8f", 0.1136, 0.1006, 0.6285], ["O", "8f", 0.1284, 0.4129, 0.6298]], "relaxed_in": "r²SCAN+U (U = 2.4 eV on Ni)", "starting_structure": "a calculated one from the Alexandria database"}, "values": {"gap_slope_with_pressure_meV_per_GPa": 20.2, "gap_slope_with_log_volume_eV": -3.84, "least_direct_gap_slope_with_log_volume_eV": -3.79, "log_moment_slope_with_log_volume": 0.0, "hydrostatic_bulk_modulus_GPa": 190}, "ground_state": {"method": "r²SCAN+U", "program": "dft", "energy_above_hull_meV_per_atom": 30, "band_gap_eV": 2.51, "magnetic_order": "antiferromagnetic"}, "notes_on_the_results": {"notes": ["With 2% less and more volume (steps of 0.02 in ln V), and the shape and atoms relaxed, in the same magnetic order, the pressure changes by +3.97 and −3.64 GPa, which is a bulk modulus of 190 GPa. Each 1% of volume changes a by 0.36%, b by 0.39% and c by 0.27%, and the angles too.", "The r²SCAN+U gap changes by +76 meV when squeezed and by −77 meV when stretched, so dE/d ln V is −3.84 eV and dE/dP is 20.2 meV per GPa.", "The least direct gap changes by +75 meV when squeezed and by −77 meV when stretched, so its dE/d ln V is −3.79 eV and its dE/dP is 20.0 meV per GPa.", "The integral of the spin density's size, which is 0.21 μB per atom, changes by 0.00% when squeezed and by 0.00% when stretched, so d ln m/d ln V is 0.00."]}, "run_times": {"this_property": ["r²SCAN+U relaxation in a fixed cell, 7 runs (40 atoms, 96 k-points, spin-polarised): from 63 s (2 steps) to 1.9 min (5 steps) on 16 vCPUs (AMD EPYC), summing to 10 min.", "r²SCAN+U single point with band energies, 3 runs (40 atoms, 96 k-points, spin-polarised): from 56 s to 60 s (both of those: bands at 58 k-points) on 16 vCPUs (AMD EPYC), summing to 2.9 min.", "Together these used 3.5 vCPU-hours."]}}